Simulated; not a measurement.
{"formula": "Mo3Te4Se2", "space_group": "P3m1", "property": "infrared spectrum", "method": {"name": "r²SCAN+rVV10, from the harmonic vibrations at Γ and the Born charges, with the response to a field in r²SCAN", "program": "dft", "known_error": "In our tests of r²SCAN on 200 measured infrared and Raman lines of 41 crystals, half of the frequencies were within 1.6% and nine in ten within 7%, soft ones worst, but no intensity was compared with a measurement."}, "notes": ["By symmetry, the optical modes are 8A1 + 8E, seen in both Raman and infrared spectra.", "Only a few kinds of bond are examined in naming a mode's motion, so it may also stretch others.", "The lines are at their harmonic, transverse frequencies. Stability away from Γ wasn't calculated. Intensities are areas, averaged over directions and for a mole of the formula as it's written. A relative one has the largest as 100. Brackets give the direction of the field that is absorbed. Only the main shares of the kinetic energy are given.", "The values leave out spin–orbit coupling."], "caution": "Some of these results are doubtful; see the notes after them.", "structure": {"cell": {"a": 3.457, "c": 21.417}, "sites": [["Mo", "1a", 0, 0, 0], ["Mo", "1a", 0, 0, 0.3479], ["Mo", "1b", "1/3", "2/3", 0.6648], ["Te", "1a", 0, 0, 0.5795], ["Te", "1a", 0, 0, 0.7501], ["Te", "1b", "1/3", "2/3", 0.0853], ["Te", "1b", "1/3", "2/3", 0.9147], ["Se", "1b", "1/3", "2/3", 0.2728], ["Se", "1b", "1/3", "2/3", 0.4232]], "relaxed_in": "r²SCAN+rVV10", "starting_structure": "a calculated one from the Alexandria database"}, "values": {"infrared_active_lines": 16, "strongest_line_cm-1": 241, "its_intensity_km_per_mol": 302, "total_intensity_km_per_mol": 678, "highest_polar_longitudinal_frequency_cm-1": 337, "lines": [{"frequency_cm-1": 6, "symmetry": "E (⊥ c)", "relative_intensity": 0, "raman_active": true, "kinetic_energy": "Se 34%, Mo 33%, Te 33%"}, {"frequency_cm-1": 21, "symmetry": "E (⊥ c)", "relative_intensity": 0, "raman_active": true, "kinetic_energy": "Te 59%, Mo 29%"}, {"frequency_cm-1": 29, "symmetry": "A1 (∥ c)", "relative_intensity": 0, "raman_active": true, "kinetic_energy": "Te 60%, Mo 29%"}, {"frequency_cm-1": 34, "symmetry": "A1 (∥ c)", "relative_intensity": 0, "raman_active": true, "kinetic_energy": "Se 35%, Mo 33%, Te 32%"}, {"frequency_cm-1": 120, "symmetry": "E (⊥ c)", "relative_intensity": 0, "raman_active": true, "kinetic_energy": "Te 100%"}, {"frequency_cm-1": 121, "symmetry": "E (⊥ c)", "relative_intensity": 0, "raman_active": true, "kinetic_energy": "Te 100%"}, {"frequency_cm-1": 160, "symmetry": "E (⊥ c)", "relative_intensity": 0, "raman_active": true, "kinetic_energy": "Se 100%"}, {"frequency_cm-1": 175, "symmetry": "A1 (∥ c)", "relative_intensity": 0, "raman_active": true, "kinetic_energy": "Te 100%"}, {"frequency_cm-1": 177, "symmetry": "A1 (∥ c)", "relative_intensity": 0, "raman_active": true, "kinetic_energy": "Te 100%"}, {"frequency_cm-1": 241, "symmetry": "A1 (∥ c)", "relative_intensity": 0, "raman_active": true, "kinetic_energy": "Se 100%", "motion": "stretches Mo–Se"}, {"frequency_cm-1": 241, "symmetry": "E (⊥ c)", "relative_intensity": 100, "raman_active": true, "kinetic_energy": "Mo 73%, Te 27%", "motion": "stretches Mo–Te"}, {"frequency_cm-1": 241, "symmetry": "E (⊥ c)", "relative_intensity": 89, "raman_active": true, "kinetic_energy": "Mo 73%, Te 27%", "motion": "stretches Mo–Te"}, {"frequency_cm-1": 268, "symmetry": "E (⊥ c)", "relative_intensity": 23, "raman_active": true, "kinetic_energy": "Mo 62%, Se 38%", "motion": "stretches Mo–Se"}, {"frequency_cm-1": 294, "symmetry": "A1 (∥ c)", "relative_intensity": 9, "raman_active": true, "kinetic_energy": "Mo 73%, Te 27%", "motion": "stretches Mo–Te"}, {"frequency_cm-1": 296, "symmetry": "A1 (∥ c)", "relative_intensity": 0, "raman_active": true, "kinetic_energy": "Mo 73%, Te 27%", "motion": "stretches Mo–Te"}, {"frequency_cm-1": 337, "symmetry": "A1 (∥ c)", "relative_intensity": 4, "raman_active": true, "kinetic_energy": "Mo 62%, Se 38%", "motion": "stretches Mo–Se"}]}, "ground_state": {"method": "r²SCAN+rVV10", "program": "dft", "energy_above_hull_meV_per_atom": 38, "magnetic_order": "none"}, "notes_on_the_results": {"notes": ["The second strongest line, at 241 cm⁻¹, is 89% as strong as the strongest, so a small error could make them change places.", "The Born charges, as means over directions and each element's atoms, are −2.05 for Mo, 1.22 for Te and 0.64 for Se. A line's dipole needn't follow from the mean Born charges, since their principal values run from −3.20 to −0.88 for Mo and from 0.45 to 1.60 for Te.", "The lowest vibration at Γ, at 6 cm⁻¹, is too near zero to tell whether the crystal would distort.", "In this method a strain lowers the structure's energy, so it is mechanically unstable, and these values are for it undistorted.", "The remaining notes are on the crystal's structure and ground state.", "In r²SCAN+rVV10, a gap as narrow as this crystal's is often half the real one, or less."]}, "run_times": {"this_property": ["r²SCAN+rVV10 finite-difference Γ-point phonons with their ground state (9 atoms, 225 k-points): 3.5 min on 16 vCPUs (Intel Xeon).", "r²SCAN DFPT permittivity and Born charges with their ground state (9 atoms, 225 k-points, further k-points of its own for the field's response): 86 s on 16 vCPUs (AMD EPYC).", "Together these used 80 vCPU-minutes."]}}